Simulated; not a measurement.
{"formula": "C6H12CaO12S2", "space_group": "P-1", "property": "relaxed structure and formation energy", "method": {"name": "r²SCAN+rVV10", "program": "dft", "known_error": "On molecular and organic crystals with hydrogen in our tests, none with a Hubbard U, it put 14 formation energies 0.1 eV per atom below their measured enthalpies, and made volumes 5% too small, on average. Its competing phases and elements may have used any of our builds. Put on one zero, their energies agreed within 0.13 meV per atom in nine of ten, but about one magnetic run in fifty ended in another state."}, "notes": ["DFT took every step of the relaxation. No distortion of lower symmetry was looked for, except any that an order of spins or orbitals brings, so the crystal may be unstable against one.", "The hull is built from a list of measured and predicted phases of these elements, in the same method. Most of those were relaxed by a learned potential and then loosely by DFT, which in a few left the potential's cell as it was.", "The formation energy leaves out zero-point energy, which matters with so much hydrogen.", "An organic compound can lie far above the hull and still keep, since its bonds change only over high barriers.", "The groups are judged by their atoms' distances, and leave out bonds to metals.", "A label such as H1 counts that element's sites, in the structure's order.", "The formation energy is relative to fcc Ca, H₂ molecules, graphite, O₂ molecules and orthorhombic S₈.", "Our list of phases has no other structure of this formula, so none was compared.", "The gap in r²SCAN+rVV10 is typically 20 to 30% too narrow, by our tests."], "caution": "Some of these results are doubtful; see the notes after them.", "values": {"formation_energy_eV_per_atom": -1.034, "energy_above_hull_meV_per_atom": 119, "cohesive_energy_eV_per_atom": 4.57, "band_gap_eV": 4.23, "gap_is_direct": false, "least_direct_gap_eV": 4.27, "density_g_per_cm3": 1.86, "volume_Å3_per_atom": 10.31, "magnetic_order": "none", "covalent_groups_of_non_metals_per_formula_unit": {"H2O": 4, "C6H4O8S2": 1}, "dimensions_of_bonding": 2, "is_polar": false, "nearest_neighbours_Å": {"H–O": 0.97, "H–C": 1.08, "C–O": 1.34, "C–C": 1.38, "O–S": 1.46, "Ca–O": 2.29}, "neighbours": {"Ca": "7 O at 2.29 to 2.67 Å [1 more O at 3.07 Å]", "H1, H3, H4, H5, H9 and H11": "1 O at 0.97 to 0.99 Å, facing 1 O at 1.77 to 1.98 Å (O–H···O 157 to 174°)", "H2": "1 O at 0.97 Å, facing 1 O at 2.42 Å (O–H···O 157°)", "H6 and H12": "1 O at 1.01 to 1.02 Å, facing 1 O at 1.54 to 1.58 Å (O–H···O 171 to 174°)", "H7": "1 O at 0.97 Å, facing 1 O at 2.13 Å (O–H···O 171°)", "H8 and H10": "1 C at 1.08 Å", "C1 and C5": "1 O at 1.34 to 1.35 Å and 2 C at 1.39 to 1.41 Å", "C2 and C6": "2 C at 1.38 to 1.41 Å (120 to 121° apart) and 1 S at 1.75 to 1.76 Å", "C3 and C4": "1 H at 1.08 Å and 2 C at 1.38 to 1.39 Å (C–C–C 120°)", "O1": "2 H at 0.98 and 0.99 Å (105° apart) and 2 Ca at 2.42 and 2.50 Å (Ca–O–Ca 102°)", "O2, O7, O9 and O10": "1 S at 1.46 to 1.47 Å and 1 Ca at 2.29 to 2.33 Å", "O3, O5 and O8": "2 H at 0.97 to 0.98 Å (104 to 109° apart)", "O4": "1 H at 1.01 Å and 1 C at 1.34 Å", "O6 and O12": "1 S at 1.46 Å", "O11": "1 H at 1.02 Å, 1 C at 1.35 Å and 1 Ca at 2.67 Å", "S1 and S2": "3 O at 1.46 to 1.47 Å and 1 C at 1.75 to 1.76 Å"}, "shortest_distances_of_other_pairs_Å": {"Ca–Ca": 3.83}, "lowest_mixture_of_other_formulas": [{"formula": "H2O", "space_group": "R-3", "share_of_atoms": 0.545, "formation_energy_eV_per_atom": -1.067, "structure_is_from": "the Materials Project"}, {"formula": "CaSO4", "space_group": "Cmcm", "share_of_atoms": 0.182, "formation_energy_eV_per_atom": -2.445, "structure_is_from": "the Materials Project"}, {"formula": "C", "share_of_atoms": 0.151}, {"formula": "CO2", "space_group": "Pa-3", "share_of_atoms": 0.091, "formation_energy_eV_per_atom": -1.384, "structure_is_from": "the Materials Project"}, {"formula": "S", "share_of_atoms": 0.03}], "energy_above_that_mixture_meV_per_atom": 119, "lower_form_from_a_second_start": {"space_group": "P-1", "cell": {"a": 8.069, "b": 8.699, "c": 10.491, "alpha": 87.99, "beta": 67.08, "gamma": 79.43}, "sites": [["Ca", "2i", 0.236, 0.0011, 0.0033], ["H", "2i", -0.0328, 0.2567, 0.9564], ["H", "2i", 0.0379, 0.5015, 0.3572], ["H", "2i", 0.0661, 0.1419, 0.8262], ["H", "2i", 0.2155, 0.5297, -0.0896], ["H", "2i", 0.1509, 0.5131, 0.6375], ["H", "2i", 0.1252, 0.2712, 0.6298], ["H", "2i", 0.2697, 0.6161, 1.0089], ["H", "2i", 0.2412, 0.2445, 0.4], ["H", "2i", 0.2211, 0.4145, 0.1275], ["H", "2i", 0.3494, 0.6716, 0.4503], ["H", "2i", 0.3496, 0.4414, 0.1999], ["H", "2i", 0.3489, 0.1941, 0.1727], ["C", "2i", 0.2178, 0.0591, 0.5419], ["C", "2i", 0.2483, 0.896, 0.5572], ["C", "2i", 0.2648, 0.1191, 0.4102], ["C", "2i", 0.3244, 0.797, 0.44], ["C", "2i", 0.3409, 0.0195, 0.2937], ["C", "2i", 0.3699, 0.8572, 0.3089], ["O", "2i", -0.0115, 0.8552, 0.0721], ["O", "2i", 0.0123, 0.132, 0.2071], ["O", "2i", 0.0897, 0.447, 0.603], ["O", "2i", 0.1441, 0.1565, 0.6538], ["O", "2i", 0.1725, 0.5657, 1.0062], ["O", "2i", 0.2388, 0.6459, 0.7], ["O", "2i", 0.2874, 0.8768, 0.7928], ["O", "2i", 0.2621, 0.3758, 0.201], ["O", "2i", 0.3483, 0.2281, 0.917], ["O", "2i", 0.3539, 0.7645, 0.0818], ["O", "2i", 0.3897, 0.0757, 0.164], ["O", "2i", 0.4833, 0.5723, 0.2081], ["S", "2i", 0.1863, 0.8151, 0.7223], ["S", "2i", 0.4716, 0.7317, 0.1617]]}}, "measured": ["The calculation began from the structure of COD 7208755 (Zhu et al., CrystEngComm, 2012, doi:10.1039/c2ce25784j).", "Measured: volume 10.56 Å³/atom (295 K, diffraction)."], "structure": {"cell": {"a": 8.168, "b": 8.585, "c": 10.957, "alpha": 84.34, "beta": 62.83, "gamma": 87.56}, "sites": [["Ca", "2i", 0.2397, -0.0282, -0.01], ["H", "2i", 0.0872, 0.2673, 0.928], ["H", "2i", 0.0694, 0.5408, 0.3822], ["H", "2i", 0.0975, 0.1604, 0.8178], ["H", "2i", 0.1468, 0.5375, -0.12], ["H", "2i", 0.0657, 0.5305, 0.661], ["H", "2i", 0.1287, 0.2843, 0.6158], ["H", "2i", 0.3141, 0.4347, 0.8581], ["H", "2i", 0.2807, 0.2682, 0.3772], ["H", "2i", 0.2434, 0.4095, 0.0818], ["H", "2i", 0.2713, 0.694, 0.4874], ["H", "2i", 0.3355, 0.4647, 0.1695], ["H", "2i", 0.3655, 0.2095, 0.1521], ["C", "2i", 0.2148, 0.0812, 0.5376], ["C", "2i", 0.215, 0.918, 0.5688], ["C", "2i", 0.2747, 0.1425, 0.4013], ["C", "2i", 0.2717, 0.8194, 0.4643], ["C", "2i", 0.335, 0.0432, 0.2962], ["C", "2i", 0.329, 0.8805, 0.3293], ["O", "2i", -0.0534, 0.8376, 0.0828], ["O", "2i", 0.047, 0.1011, 0.1825], ["O", "2i", 0.0571, 0.4557, 0.6022], ["O", "2i", 0.1608, 0.1747, 0.64], ["O", "2i", 0.1868, 0.4501, 0.9238], ["O", "2i", 0.1405, 0.6671, 0.737], ["O", "2i", 0.2667, 0.8875, 0.7875], ["O", "2i", 0.2848, 0.3751, 0.1502], ["O", "2i", 0.412, 0.196, 0.9014], ["O", "2i", 0.2749, 0.7735, 0.1356], ["O", "2i", 0.4062, 0.097, 0.1619], ["O", "2i", 0.3968, 0.596, 0.2603], ["S", "2i", 0.138, 0.8372, 0.7396], ["S", "2i", 0.4006, 0.7555, 0.198]], "relaxed_in": "r²SCAN+rVV10", "before_relaxation": {"source": "a measured one from the Crystallography Open Database", "space_group": "P-1", "cell": {"a": 8.222, "b": 8.86, "c": 10.543, "alpha": 87.39, "beta": 68.54, "gamma": 77.46}, "sites": [["Ca", "2i", 0.2327, 0.0015, 0.0028], ["H", "2i", 0.0419, 0.1398, 0.9894], ["H", "2i", 0.0587, 0.4969, 0.3252], ["H", "2i", 0.0718, 0.1535, 0.8565], ["H", "2i", 0.1031, 0.636, 0.0238], ["H", "2i", 0.1076, 0.5245, 0.6325], ["H", "2i", 0.113, 0.26, 0.6276], ["H", "2i", 0.1794, 0.5646, 0.9018], ["H", "2i", 0.2467, 0.2393, 0.4006], ["H", "2i", 0.2475, 0.4407, 0.1228], ["H", "2i", 0.3493, 0.7093, 0.448], ["H", "2i", 0.3511, 0.4534, 0.1916], ["H", "2i", 0.365, 0.1798, 0.1683], ["C", "2i", 0.214, 0.0717, 0.5408], ["C", "2i", 0.2411, 0.9115, 0.5573], ["C", "2i", 0.266, 0.1327, 0.4103], ["C", "2i", 0.3264, 0.8159, 0.4387], ["C", "2i", 0.345, 0.0354, 0.2977], ["C", "2i", 0.3772, 0.8717, 0.3103], ["O", "2i", 0.0056, 0.8462, 0.0675], ["O", "2i", 0.0161, 0.1117, 0.2161], ["O", "2i", 0.0428, 0.4738, 0.6187], ["O", "2i", 0.1345, 0.1713, 0.6524], ["O", "2i", 0.1511, 0.5515, 0.984], ["O", "2i", 0.2246, 0.6649, 0.6926], ["O", "2i", 0.275, 0.8823, 0.7927], ["O", "2i", 0.289, 0.3993, 0.1787], ["O", "2i", 0.3489, 0.2138, 0.9074], ["O", "2i", 0.3613, 0.781, 0.088], ["O", "2i", 0.3961, 0.0853, 0.1669], ["O", "2i", 0.4947, 0.5917, 0.2158], ["S", "2i", 0.1766, 0.8296, 0.7186], ["S", "2i", 0.4781, 0.7476, 0.1674]]}}, "notes_on_the_results": {"notes": ["The crystal's relaxation moved far from the starting structure.", "Through its 7 O, Ca shares an edge with 1 Ca, and corners with 4 S. Through its 3 O, each S shares corners with 2 Ca. That count leaves out C.", "The strongest bonds, judged by their lengths, form layers and separate H₂O groups, and the shortest contact between those is H–O at 1.54 Å. Between atoms other than H it is O–O at 2.56 Å.", "Started from a learned potential's guess instead, DFT relaxes the crystal into another form, with space group P-1 and 10.09 Å³ per atom, which is 4 meV per atom lower.", "Neighbours in that form: Ca has 8 O at 2.33 to 2.80 Å [CaO₈ triangular dodecahedron]. H1, H3, H5, H6, H11 and H12 have 1 O at 0.98 to 1.02 Å, and face 1 O at 1.54 to 1.73 Å (O–H···O 159 to 176°). H2 has 1 O at 0.97 Å, and faces 1 O at 2.06 Å (O–H···O 152°). H4 has 1 O at 0.97 Å, and faces 1 O at 2.27 Å (O–H···O 120°). H7 and H9 have 1 O at 0.98 Å, and face 1 O at 1.87 to 1.89 Å (O–H···O 152 to 155°). H8 and H10 have 1 C at 1.08 Å. C1 and C5 have 1 O at 1.34 to 1.36 Å and 2 C at 1.38 to 1.41 Å. C2 and C6 have 2 C at 1.39 to 1.41 Å (119 to 120° apart) and 1 S at 1.75 to 1.77 Å. C3 and C4 have 1 H at 1.08 Å and 2 C at 1.38 to 1.39 Å (C–C–C 120 to 121°). O1 has 2 H at 0.98 and 0.99 Å (105° apart) and 2 Ca at 2.38 and 2.42 Å (Ca–O–Ca 106°). O2, O7, O9 and O10 have 1 S at 1.47 to 1.48 Å and 1 Ca at 2.33 to 2.37 Å. O3, O5 and O8 have 2 H at 0.97 to 0.98 Å (103 to 105° apart). O4 has 1 H at 1.02 Å and 1 C at 1.34 Å. O6 and O12 have 1 S at 1.45 to 1.46 Å. O11 has 1 H at 1.02 Å, 1 C at 1.36 Å and 2 Ca at 2.61 and 2.80 Å. S1 and S2 have 3 O at 1.45 to 1.48 Å and 1 C at 1.75 to 1.77 Å. The shortest Ca–Ca distance is 3.84 Å.", "In that form the strongest bonds, judged by their lengths, form layers and separate H₂O groups, and the shortest contact between those is H–O at 1.54 Å. Between atoms other than H it is O–O at 2.56 Å.", "The other values and the later notes are of the crystal, and not of that form.", "No moments survive from a start with parallel spins.", "The band gap is indirect, from the zone-boundary point k = (0.5, −0.5, 0) to Γ. The least direct gap lies at Γ. Here k is in the reciprocal axes of the conventional cell."]}, "run_times": {"relaxation_and_ground_state": ["The learned potential PET-MAD, first guess at the structure, which DFT may not use (66 atoms): 61 s on 4 vCPUs (AMD EPYC).", "r²SCAN+rVV10 single point, 2 runs (66 atoms, 18 k-points, spin-polarised): 21 to 22 s each on 16 vCPUs (AMD EPYC).", "r²SCAN+rVV10 relaxation, 6 runs (66 atoms): from 25 s (12 k-points, 8 steps) to 68 s (12 k-points, 26 steps) on 16 vCPUs (AMD EPYC), summing to 4.5 min.", "r²SCAN+rVV10 single point with band energies, 2 runs (66 atoms, 18 k-points): 19 s (bands at 29 k-points) and 37 s (bands at 69 k-points) on 16 vCPUs (AMD EPYC).", "Together these used 1.7 vCPU-hours."]}}